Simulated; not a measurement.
{"formula": "C15H10Cl2O", "space_group": "P-1", "property": "point defect", "of": {"defect": "Cl vacancy", "site": ["Cl", "2i", 0.0729, 0.9393, 0.1074]}, "method": {"name": "HSE06 supercell at one k-point, with the atoms held where r²SCAN+rVV10 left them after a search in PBEsol, and corrected for its size", "program": "VASP 6.6.1, with our DFT code for the band gap and the permittivities, and pydefect 0.10.1 for the correction", "known_error": "Seven anion vacancies' levels were 0.5 eV from measured ones on average."}, "notes": ["The remaining notes are on the crystal's structure and ground state.", "In a crystal of molecules, the gap in r²SCAN+rVV10 was typically 35 to 45% narrower than by G₀W₀ in our tests."], "caution": "Some of these results are doubtful; see the notes after them.", "structure": {"cell": {"a": 5.83, "b": 7.149, "c": 14.552, "alpha": 102, "beta": 95.1, "gamma": 93.11}, "sites": [["C", "2i", -0.0008, 0.206, 0.4623], ["C", "2i", 0.0163, 0.0714, 0.2918], ["C", "2i", 0.0684, 0.6373, 0.3773], ["C", "2i", 0.0838, 0.0309, 0.7951], ["C", "2i", 0.1025, 0.519, 0.2084], ["C", "2i", 0.114, 0.903, 0.6309], ["C", "2i", 0.152, 0.7069, 0.4679], ["C", "2i", 0.1977, 0.5436, 0.3025], ["C", "2i", 0.2217, 0.4368, 0.1338], ["C", "2i", 0.3099, 0.1116, 0.8071], ["C", "2i", 0.3416, 0.9827, 0.642], ["C", "2i", 0.4161, 0.477, 0.3202], ["C", "2i", 0.4365, 0.0878, 0.7297], ["C", "2i", 0.4381, 0.3744, 0.1539], ["C", "2i", 0.465, 0.6089, 0.7535], ["H", "2i", 0.0666, 0.4318, 0.8063], ["H", "2i", 0.1118, 0.3432, 0.6426], ["H", "2i", 0.1476, 0.4189, 0.0614], ["H", "2i", 0.1921, 0.134, 0.3009], ["H", "2i", 0.3332, 0.7016, 0.491], ["H", "2i", 0.2988, 0.664, 0.7401], ["H", "2i", 0.3849, 0.1904, 0.8759], ["H", "2i", 0.3884, 0.8485, 0.2614], ["H", "2i", 0.445, 0.9654, 0.583], ["H", "2i", 0.4928, 0.4909, 0.3922], ["O", "2i", 0.2112, 0.222, 0.4779], ["Cl", "2i", 0.0729, 0.9393, 0.1074], ["Cl", "2i", 0.4094, 0.7295, 0.9381]], "relaxed_in": "r²SCAN+rVV10", "starting_structure": "a measured one from the Crystallography Open Database"}, "values": {"host_band_gap_eV": 2.96, "stable_charges": [0], "further_charges_may_be_stable": true, "transition_levels": []}, "ground_state": {"method": "r²SCAN+rVV10", "program": "our DFT code", "energy_above_hull_meV_per_atom": 218, "magnetic_order": "none"}, "notes_on_the_results": {"notes": ["Charges from +3 to −1 were calculated, in a supercell of 112 atoms whose images lie 9.0 Å apart. There, at one mean-value k-point, away from Γ, VASP relaxed nine defect structures with PBEsol, and then, with r²SCAN+rVV10, the best at each charge that the defect held. A relaxation stops, often at its first step in the second functional, once it is predicted to gain under 4 meV more in the first or 8 meV in the second, and that gain is counted. One that runs out of steps may have up to 50 meV left. The size correction (after Kumagai and Oba) uses a static permittivity of 2.7 to 5.0 by axis. Of two sites it is on the one that is lowest at a charge of +1, by 0.38 eV in PBEsol. Its other charges were started only there, and on another site its levels may differ.", "VASP then ran HSE06 on three of the defect's structures and on the perfect cell, with the atoms held. Those are the states that were stable in r²SCAN or might become so, and the hybrid hasn't tested any other charge. The valence-band top is the perfect cell's highest level, moved by r²SCAN's step from its k-point to the true top, and the gap of 3.0 eV is HSE06's by our DFT code.", "The defect is neutral at every Fermi level, with no level found in the gap. No positive state was found to be stable in the gap (though the crossing (+1/0) lies only 0.29 eV inside the valence band). No negative state was found to be stable in the gap.", "Counting from the valence-band top, the study from r²SCAN+rVV10's energies, in the same gap, has no level in the gap.", "At a charge of 0, with one unpaired electron and 75% of the atoms' spin on one C, its nearest C (at first 1.74 Å away) moves about 0.05 Å inwards.", "In our runs such a defect very seldom keeps an odd electron at every Fermi level, so another stable charge and its level may well have been missed.", "HSE06 often makes so wide a gap too narrow, by a few tenths of an eV or, in the widest, by over 2 eV, so levels may lie further from one edge or both than is given, and one just inside the true gap may be missed."]}, "run_times": {"this_property": ["Our DFT code, r²SCAN single point, 2 runs (56 atoms): 6 s (24 k-points) and 15 s (72 k-points) on 16 vCPUs (AMD EPYC).", "Our DFT code, r²SCAN single point with band energies, 3 runs (56 atoms): from 8 s (24 k-points, bands at 22 k-points) to 24 s (24 k-points, bands at 54 k-points) on 16 vCPUs, summing to 49 s.", "Our DFT code, HSE06 single point with band energies (56 atoms, 24 k-points, bands at 2 k-points): 7.2 min on 32 vCPUs (Intel Xeon).", "Our DFT code, r²SCAN DFPT Γ-point phonons, permittivity and Born charges with their ground state (56 atoms, 32 k-points, further k-points of its own for the field's response): 6.3 min on 16 vCPUs (Intel Xeon).", "pydefect, finite-size charge corrections, 10 runs: 2 to 5 s each on 4 vCPUs (Intel Xeon), summing to 35 s.", "Its runs, timed or not, include those on the perfect crystal, and the semilocal search for the defect's structures."]}}